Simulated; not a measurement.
{"formula": "Ca3IrSi3", "space_group": "Cmcm", "property": "Mössbauer parameters", "of": {"nucleus": "193Ir"}, "method": {"name": "r²SCAN", "program": "dft", "known_error": "These runs use's own PAW data, which differ from the ground state's."}, "notes": ["Spin–orbit coupling is left out, which can move the gradients at and beside Ir. In our tests it moved some heavy elements' by next to nothing, and Bi's in Bi₂Se₃ by over half.", "The line was fitted to shifts from −2.26 to +0.26 mm/s, so one outside that range may be further off."], "structure": {"cell": {"a": 4.17, "b": 10.66, "c": 13.111}, "sites": [["Ca", "4c", 0, 0.0161, 0.25], ["Ca", "8f", 0, 0.2723, 0.6027], ["Ir", "4a", 0, 0, 0], ["Si", "4c", 0, 0.3134, 0.25], ["Si", "8f", 0, 0.44, 0.0876]], "relaxed_in": "r²SCAN", "starting_structure": "a calculated one from the Alexandria database"}, "values": {"sites": {"Ir": {"isomer_shift_mm_per_s": 0.38, "quadrupole_splitting_mm_per_s": 4.16, "Vzz_1e21_V_per_m2": 25.7, "asymmetry": 0.54, "Vzz_axis": "at 89° to its shortest bond (to Si)"}}}, "ground_state": {"method": "r²SCAN", "program": "dft", "energy_above_hull_meV_per_atom": 50, "magnetic_order": "none"}, "notes_on_the_results": {"notes": ["The parameters are for atoms at rest. Velocities are for the γ ray of 73 keV. The splitting has the sign of eQVzz, for the ground level's tabulated quadrupole moment Q of +751 mb (Stone, IAEA, INDC(NDS)-0833, 2021).", "By Löwdin's projections in the DFT code, Ir's d orbitals hold 8.12 electrons, and dxy + dx²−y² − (dxz + dyz)/2 − dz² is −0.26, with z along the axis of Vzz. These counts move charge from anions to cations, so they compare only between sites with like neighbours, and to about 0.03 electron. A positive imbalance makes Vzz more positive, but uneven p orbitals, which aren't counted, often outweigh it.", "The isomer shift is against Ir metal, from the density at the nucleus by a straight line that is fitted to the measured shifts of 7 sites. So few sites make the known error itself unsure, and five of them are complex ions, which we calculated in salts of our own choice."]}, "run_times": {"this_property": ["r²SCAN single point with electric field gradients (14 atoms, 648 k-points): 87 s on 4 vCPUs (Intel Xeon).", "r²SCAN single point with electric field gradients on a coarser k-mesh as a check (14 atoms, 324 k-points): 40 s on 4 vCPUs (Intel Xeon).", "r²SCAN single point (14 atoms, 324 k-points): 11 s on 16 vCPUs (AMD EPYC).", "Together these used 11 vCPU-minutes."]}}